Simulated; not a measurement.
{"formula": "BiGaCrO6", "space_group": "P4_2nm", "property": "lattice thermal conductivity", "of": {"temperature_K": 300}, "method": {"name": "the phonons' Boltzmann equation with three-phonon, four-phonon and isotope scattering but none by spins, and wave-like tunnelling between branches, on forces from r²SCAN", "program": "The DFT code, phono3py 4.13 and FourPhonon 1.3, with our own scripts for the force constants", "known_error": "In our test of r²SCAN near 300 K on 44 crystals that are bonded in three dimensions, it lay typically 13% above single crystals' measured values and 50% above polycrystals', and one in ten was off by a factor of 2. None of those was a metal or a magnet, or held hydrogen."}, "notes": ["The crystal is taken as perfectly ordered, and any mixing of its elements on one kind of site, as in a solid solution, would usually lower the conductivity, and greatly if their masses differ widely.", "The conductivity is a mean over directions, for the perfect lattice as it is at 0 K, whether or not that survives to this temperature.", "The force constants were fitted to the forces in 40 randomly displaced supercells, with Born charges found by perturbation theory with PBEsol+U, on the crystal as relaxed in that, with a U of 2.8 eV on Cr.", "The forces are those of the antiferromagnetic state that was calculated, at 0 K. Heat that the spins carry is left out, and so is their scattering of phonons. That scattering would lower the lattice's part, above all where the spins are disordered. In our test at 300 K, MnF₂, MnO and MnTe, and NiO and Fe₂O₃ with a U, came out at 0.7 to 1.4 times their measured conductivities, but Cr₂O₃ at 3.4 times.", "The strongest bonds set the cubic forces' share, which says little of a loosely held atom.", "The carriers' medians are weighted by the heat that each mode carries, and that of the free path needn't be the product of the other two. These medians follow whichever modes still carry the heat, so more scattering can raise them.", "Branches are counted from the lowest at each wavevector.", "The phonons' mesh has 405 wavevectors, and a listed mode's share of the heat is that of all its equivalent wavevectors together. The modes nearest Γ also stand for the longer waves that the mesh misses, so their shares, and those of the lowest frequencies, depend on the mesh.", "Tunnelling between branches is in the conductivity, and is left out of the shares of the heat and of the medians.", "The heat capacity and the diffusivity too are the vibrations' alone.", "Wavevectors q are in the reciprocal axes of the conventional cell.", "The vibrations are calculated without spin–orbit coupling, which can shift them with such heavy atoms.", "The remaining notes are on the crystal's structure and ground state.", "r²SCAN can choose the wrong magnetic order, or give one to a crystal that really has none."], "caution": "The crystal's structure or ground state is in some doubt; see the notes after the results.", "structure": {"cell": {"a": 4.605, "c": 9.289}, "sites": [["Bi", "2a", 0, 0, 0], ["Ga", "2a", 0, 0, 0.3336], ["Cr", "2a", 0, 0, 0.668], ["O", "4c", 0.1806, 0.1806, 0.5037], ["O", "4c", 0.1982, 0.1982, 0.8202], ["O", "4c", 0.209, 0.209, 0.1752]], "relaxed_in": "r²SCAN", "starting_structure": "a calculated one from the Alexandria database"}, "values": {"conductivity_W_per_m_K": 7.7, "conductivity_by_axis_W_per_m_K": {"a": 7.8, "b": 7.8, "c": 7.6}, "isotopically_pure_conductivity_W_per_m_K": 7.8, "conductivity_in_100_nm_grains_W_per_m_K": 5.1, "conductivity_by_axis_within_one_100_nm_grain_W_per_m_K": {"a": 5.5, "b": 5.5, "c": 4.4}, "frequency_below_which_heat_is_carried_in_100_nm_grains_cm-1": {"50%": 87, "90%": 221}, "percent_of_heat_by_the_lowest_three_branches_in_100_nm_grains": 55, "lattice_thermal_diffusivity_mm2_per_s": 2.7, "isochoric_heat_capacity_MJ_per_m3_K": 2.88, "heat_carriers": {"median_free_path_nm": 35, "median_speed_km_per_s": 3.0, "median_lifetime_ps": 9.4, "percent_of_heat_capacity_that_carries_half_the_heat": 0.91}, "frequency_below_which_heat_is_carried_cm-1": {"50%": 68, "90%": 179}, "percent_of_heat_by_frequency_cm-1": {"0 to 50": 27, "50 to 100": 45, "100 to 150": 15, "150 to 200": 5, "200 to 250": 3, "250 to 300": 1, "over 300": 4}, "percent_of_heat_by_branch": {"1": 26, "2": 19, "3": 22, "4": 5, "5": 10, "6": 3, "7 to 54": 14}, "modes_that_carry_the_most_heat": [{"branch": 3, "at": "q = (0, 0, 1/5)", "equivalent_wavevectors": 2, "frequency_cm-1": 54, "speed_km_per_s": 7.3, "lifetime_ps": 58, "percent_of_heat": 7.2}, {"branch": 3, "at": "q = (1/9, 0, 0)", "equivalent_wavevectors": 4, "frequency_cm-1": 48, "speed_km_per_s": 5.7, "lifetime_ps": 31, "percent_of_heat": 5.5}, {"branch": 1, "at": "q = (1/9, 0, 1/5)", "equivalent_wavevectors": 8, "frequency_cm-1": 37, "speed_km_per_s": 3.2, "lifetime_ps": 40, "percent_of_heat": 3.8}, {"branch": 3, "at": "q = (1/9, 0, 1/5)", "equivalent_wavevectors": 8, "frequency_cm-1": 68, "speed_km_per_s": 5.1, "lifetime_ps": 13, "percent_of_heat": 3.1}, {"branch": 1, "at": "q = (1/9, 0, 0)", "equivalent_wavevectors": 4, "frequency_cm-1": 25, "speed_km_per_s": 3.0, "lifetime_ps": 56, "percent_of_heat": 2.9}, {"branch": 2, "at": "q = (1/9, 0, 0)", "equivalent_wavevectors": 4, "frequency_cm-1": 40, "speed_km_per_s": 4.8, "lifetime_ps": 21, "percent_of_heat": 2.7}, {"branch": 2, "at": "q = (1/9, 0, 1/5)", "equivalent_wavevectors": 8, "frequency_cm-1": 45, "speed_km_per_s": 4.2, "lifetime_ps": 17, "percent_of_heat": 2.6}, {"branch": 2, "at": "q = (1/9, 1/9, 1/5)", "equivalent_wavevectors": 8, "frequency_cm-1": 52, "speed_km_per_s": 4.0, "lifetime_ps": 17, "percent_of_heat": 2.1}], "heat_capacity_weighted_anharmonic_linewidth_percent_of_frequency": 2.0, "cubic_forces_at_classical_thermal_displacements_percent_of_harmonic": 14, "four_phonon_percent_of_heat_carrying_phonons_scattering": 4, "tunnelling_percent_of_conductivity": 6}, "ground_state": {"method": "r²SCAN", "program": "dft", "energy_above_hull_meV_per_atom": 157, "magnetic_order": "antiferromagnetic"}, "notes_on_the_results": {"notes": ["The conductivity would be 3% higher without four-phonon scattering, and unchanged in the relaxation-time approximation.", "Our own correction for the longest sound waves, which phono3py's mesh samples poorly, gives 14% of the conductivity.", "The grains' walls are taken to scatter every phonon. The conductivity in grains includes 0.46 W/(m K) of tunnelling, which was calculated again with the walls' scattering added to the modes' widths. The values by axis within one grain include tunnelling.", "Tunnelling isn't calculated again for the mean values without four-phonon scattering and with one isotope of each element, but is held at 0.45 W/(m K).", "By the fitted force constants, the lowest optical mode at Γ is 74 cm⁻¹, moving the atoms mostly perpendicular to c, with 81% of its kinetic energy on Bi; and the lowest mode of the waves that double the cell, at Z, is 47 cm⁻¹, moving the atoms mostly perpendicular to c, with 63% of its kinetic energy on Bi, 13% on O, 13% on Ga and 10% on Cr. A mode can be low because its atoms are heavy, so these shares needn't show which atom is held most loosely.", "A separate calculation of its harmonic spectrum, by frozen waves, found no imaginary mode at its own wavevectors.", "The remaining notes are on the crystal's structure and ground state.", "The ground state's band edges weren't searched for again with spin–orbit coupling, so its gap with that may be too wide.", "Without a U, the gap in r²SCAN of a compound with moments on an open d shell can be several times too narrow."]}, "run_times": {"this_property": ["Drawing of randomly displaced supercells: 3 s on 4 vCPUs (AMD EPYC).", "r²SCAN single point, 44 runs (spin-polarised): from 38 s (144 atoms, 4 k-points) to 7.2 min (180 atoms, 6 k-points) on 16 vCPUs, summing to 97 min.", "PBEsol+U single point, 2 runs (36 atoms, 32 k-points, spin-polarised): 21 to 27 s each on 4 vCPUs (AMD EPYC).", "PBEsol+U single point, 2 runs (36 atoms, spin-polarised): 11 s (100 k-points) and 12 s (128 k-points) on 16 vCPUs (AMD EPYC).", "PBEsol+U search for the lowest filling of the orbitals (36 atoms, 9 k-points, spin-polarised, light settings): 2.8 min on 4 vCPUs (Intel Xeon).", "PBEsol+U relaxation (36 atoms, 75 k-points, spin-polarised, 6 steps): 22 s on 16 vCPUs (AMD EPYC).", "PBEsol+U single point with band energies, 3 runs (36 atoms, 100 k-points, spin-polarised): from 25 s (bands at 22 k-points) to 34 s (bands at 34 k-points) on 16 vCPUs (AMD EPYC), summing to 84 s.", "PBEsol+U DFPT permittivity and Born charges with their ground state (36 atoms, 75 k-points, further k-points of its own for the field's response, spin-polarised): 62 s on 16 vCPUs (AMD EPYC).", "phono3py and FourPhonon, phonon Boltzmann transport with three-phonon scattering and randomly sampled four-phonon processes, after a fit of force constants to given forces (18 atoms, 405 three-phonon q-points): 3.0 min on 16 vCPUs (AMD EPYC).", "Together these used 28 vCPU-hours."]}}